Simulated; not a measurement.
{"material": "amorphous SiO₂/largely crystalline HfO₂ with an oxide layer of 50% Be and 50% Cs", "family": "dipole layers between amorphous silica and largely crystalline hafnia", "design": {"dopant": "Cs", "codopant": "Be", "share": 50}, "added_cations_1e14_per_cm2": {"Be": 3.63, "Cs": 3.63}, "method": "Learned potentials made this structure. NEP89 quenched the two films, and PET-MAD relaxed them, and then, with every mass set to 25 u, melted the middle of the stack at 5000 K, held it at 3200 K for 4.5 ps, cooled it to 1400 K in 9 ps and then to 100 K, and relaxed it. r²SCAN at 500 eV (PAW, Γ point, dipole correction) then relaxed it for up to 12 steps, towards 0.12 eV/Å. Atoms tagged 0 stayed where the potentials put them, and those tagged 2 moved as one body. The undoped stacks' and crystalline oxides' values were calculated beforehand in the DFT code, with the same PAW files. A threshold shift is the vacuum step of a blank, which is the same stack with a layer of HfO₂, less this stack's.", "check_against_measurements": "This method missed its check: for six elements, differences between mean shifts were 0.32 V off, where 0.25 was allowed and predicting no change gives 0.44. That supports a large change's direction, and not its size. The other quantities are unchecked. No measured shift was compared for Be. No measured shift was compared for Cs.", "limits": "There is no silicon channel, gate metal or fixed charge, and the layer was put at the interface by hand. The potentials have no explicit long-range electrostatics. PET-MAD's energies favour large dipoles more than r²SCAN's do, so it probably exaggerates differences between layers. The slab's free faces can set its gap. The melt's height is fixed by an assumed volume for each oxide, which the added thickness mostly repeats.", "note": "This is one small glass. Its step scatters from glass to glass by 0.6 to 1.2 V, depending on the layer, so only the mean of many is a prediction. A state's shares are as the DFT code divides it among the atoms, and another division would give other shares.", "zero_of_the_shifts": "The blank only adds HfO₂ to HfO₂, which should shift nothing, yet its vacuum step lies 0.26 ± 0.05 V from that of the stack with no layer, for an unknown cause. So the zero of these shifts is unsure by about that much, and those from the blank were mostly more negative than the measured ones.", "threshold_shift_of_all_cells_V": {"mean": -1.373, "standard_error": 0.101, "cells": 124, "mean_from_the_stack_with_no_layer": -1.105}, "r2SCAN": {"vacuum_step_hafnia_less_silica_eV": 2.26, "slab_gap_eV": 3.142, "highest_filled_state_shares": {"Si": 0.0, "O": 0.94, "Hf": 0.05, "Be": 0.02, "Cs": 0.0}, "lowest_empty_state_shares": {"Si": 0.27, "O": 0.71, "Hf": 0.0, "Be": 0.0, "Cs": 0.02}, "threshold_shift_V": -2.656, "largest_force_left_eV_per_angstrom": 0.041, "dopants": {"Be": {"effective_coordination_number": 3.12, "oxygen_bond_angstrom": 1.576, "share_of_its_oxygens_on_Si": 0.25, "share_of_its_oxygens_on_Hf": 0.75}, "Cs": {"effective_coordination_number": 7.63, "oxygen_bond_angstrom": 3.119, "share_of_its_oxygens_on_Si": 0.63, "share_of_its_oxygens_on_Hf": 0.48}}, "Si_O_Si_bridges": 45, "oxygens_on_one_Si": 6, "O_O_bonds": 0}, "structure_from_the_learned_potentials": {"cell_angstrom": [10.5, 10.5, 30.0], "elements": "Si O O Si Si Si Si O O Si Si O Si O O O O O O Si O O Si O O O O Si O Si O Si O O O O O O Si O O O Si O Si O Si Si O Si O Si Si O O Si O O O O O O O Si O Si O O O O O O O O O O Hf O O O O O O Hf Hf O Hf Hf Hf Hf O Hf O O Hf Hf Hf O O O O O O Hf Hf O O O O O O O Hf O O Hf O O O O O Hf O Hf O O O O O O O Hf O Hf O Hf Hf O O O Hf O Hf Hf Be Cs Be Be O O Cs O Cs O O O Cs Be", "tags": "11100111110010101000110110011010100010101011100001110010100110110111010111121121121111111211121121112122112111212211122121112212122112112111221111111111111111", "positions_angstrom": [[0.452, 0.723, 13.052], [4.136, 4.281, 10.744], [3.45, 7.986, 11.584], [3.596, 3.694, 6.599], [5.059, 10.08, 8.419], [7.378, 4.667, 11.988], [9.562, 3.871, 15.616], [10.045, 10.058, 12.35], [10.024, 2.034, 12.733], [1.973, 7.262, 11.621], [6.963, 6.134, 8.187], [6.933, 4.547, 8.477], [10.05, 9.269, 10.934], [4.485, 0.013, 5.209], [5.969, 4.212, 12.621], [4.47, 0.942, 7.723], [1.833, 0.948, 12.197], [0.477, 1.61, 7.866], [4.698, 9.013, 7.271], [1.615, 8.083, 7.058], [3.566, 5.008, 13.335], [10.192, 5.759, 9.35], [4.222, 6.594, 6.552], [0.301, 4.262, 11.536], [7.784, 3.771, 10.702], [10.227, 4.294, 7.208], [6.672, 10.283, 8.586], [4.522, 9.119, 11.23], [8.564, 4.254, 12.972], [5.058, 1.201, 6.206], [0.085, 3.86, 16.854], [3.952, 9.093, 5.808], [10.044, 10.336, 9.712], [4.401, 7.62, 5.271], [2.312, 8.982, 5.849], [0.42, 6.954, 6.986], [1.975, 6.001, 10.587], [8.428, 6.353, 7.484], [4.226, 3.107, 9.608], [5.656, 6.439, 7.295], [0.835, 8.283, 11.011], [4.059, 3.789, 8.147], [3.326, 1.313, 11.745], [3.327, 1.86, 10.203], [7.137, 3.224, 9.331], [4.502, 2.638, 5.755], [7.608, 0.792, 7.687], [0.862, 3.185, 7.683], [8.03, 2.126, 8.558], [7.248, 7.627, 10.906], [0.73, 0.388, 14.573], [0.851, 4.929, 10.155], [9.959, 5.845, 7.725], [2.048, 3.235, 6.583], [8.651, 8.416, 10.946], [10.395, 0.1, 8.12], [6.837, 7.132, 9.447], [1.39, 3.783, 9.11], [3.802, 5.15, 5.951], [4.32, 9.566, 9.713], [4.283, 0.008, 12.043], [8.996, 0.065, 7.258], [0.136, 3.995, 14.301], [4.356, 4.08, 12.35], [0.916, 9.347, 7.859], [10.061, 3.642, 12.833], [5.74, 2.506, 9.696], [6.045, 8.578, 11.51], [6.688, 1.162, 6.371], [3.998, 2.492, 12.65], [2.917, 7.122, 7.467], [7.363, 6.287, 11.832], [3.397, 10.258, 20.582], [1.072, 8.296, 20.405], [4.293, 7.893, 18.162], [6.77, 0.384, 24.791], [7.509, 5.939, 17.093], [9.348, 6.186, 18.007], [8.7, 6.16, 23.151], [7.664, 7.803, 16.335], [2.578, 9.763, 18.221], [9.964, 4.12, 22.41], [6.434, 9.531, 18.404], [9.96, 1.003, 18.682], [0.224, 4.747, 18.626], [9.642, 5.383, 20.185], [2.708, 1.143, 19.177], [5.559, 6.703, 20.203], [0.294, 2.579, 21.458], [5.298, 5.96, 23.661], [9.072, 7.631, 20.94], [5.553, 2.529, 21.84], [3.796, 3.885, 17.858], [3.611, 9.552, 23.619], [7.029, 10.392, 20.106], [10.348, 6.058, 21.904], [7.637, 7.738, 22.445], [3.774, 2.403, 20.564], [3.297, 9.999, 15.738], [7.178, 6.433, 19.124], [6.683, 4.962, 24.635], [8.579, 5.144, 15.575], [0.403, 7.661, 22.915], [5.53, 10.003, 23.601], [2.86, 8.333, 19.74], [6.478, 8.53, 20.86], [7.444, 2.827, 22.701], [3.871, 7.76, 21.423], [6.316, 6.162, 21.927], [9.823, 10.024, 17.108], [2.022, 2.623, 22.536], [9.835, 2.8, 19.487], [2.775, 0.695, 22.363], [6.096, 8.031, 23.771], [8.66, 2.527, 15.688], [7.772, 9.681, 16.942], [3.572, 6.05, 19.685], [6.416, 0.416, 21.984], [4.656, 4.247, 22.638], [1.254, 1.295, 17.695], [3.544, 6.692, 24.163], [3.138, 4.484, 21.104], [5.512, 5.868, 16.719], [3.709, 5.826, 17.519], [8.579, 9.418, 23.062], [9.923, 0.952, 22.506], [1.624, 6.117, 17.901], [8.935, 2.547, 24.74], [2.676, 6.06, 15.633], [1.871, 5.786, 22.128], [4.491, 1.438, 23.187], [1.321, 9.974, 16.363], [4.468, 1.206, 18.021], [8.212, 1.076, 23.621], [1.016, 8.106, 16.075], [10.263, 9.379, 21.714], [8.337, 4.203, 23.836], [9.017, 10.277, 20.083], [1.003, 0.873, 20.349], [5.367, 4.399, 20.175], [2.494, 7.819, 22.919], [1.489, 9.75, 22.667], [4.587, 9.847, 17.207], [5.469, 3.087, 18.666], [1.516, 6.769, 16.481], [6.979, 1.236, 13.472], [8.788, 6.536, 19.519], [2.578, 5.942, 14.08], [7.024, 3.652, 17.56], [1.534, 3.864, 20.074], [5.248, 7.63, 14.433], [1.722, 6.833, 13.135], [9.542, 7.446, 14.099], [6.186, 10.207, 15.882], [6.364, 1.84, 20.021], [8.022, 1.16, 17.892], [2.744, 2.726, 15.461], [7.884, 2.461, 17.045]]}, "structure_after_r2SCAN": {"cell_angstrom": [10.5, 10.5, 30.0], "elements": "Si O O Si Si Si Si O O Si Si O Si O O O O O O Si O O Si O O O O Si O Si O Si O O O O O O Si O O O Si O Si O Si Si O Si O Si Si O O Si O O O O O O O Si O Si O O O O O O O O O O Hf O O O O O O Hf Hf O Hf Hf Hf Hf O Hf O O Hf Hf Hf O O O O O O Hf Hf O O O O O O O Hf O O Hf O O O O O Hf O Hf O O O O O O O Hf O Hf O Hf Hf O O O Hf O Hf Hf Be Cs Be Be O O Cs O Cs O O O Cs Be", "tags": "11100111110010101000110110011010100010101011100001110010100110110111010111121121121111111211121121112122112111212211122121112212122112112111221111111111111111", "positions_angstrom": [[0.54, 0.791, 13.096], [4.169, 4.332, 10.74], [3.478, 8.033, 11.578], [3.596, 3.694, 6.599], [5.059, 10.08, 8.419], [7.45, 4.696, 11.993], [9.659, 4.128, 15.655], [10.097, 10.162, 12.351], [10.164, 2.134, 12.794], [2.003, 7.309, 11.627], [6.963, 6.134, 8.187], [6.933, 4.547, 8.477], [10.083, 9.327, 10.967], [4.485, 0.013, 5.209], [6.026, 4.247, 12.584], [4.47, 0.942, 7.723], [1.911, 0.946, 12.212], [0.477, 1.61, 7.866], [4.698, 9.013, 7.271], [1.615, 8.083, 7.058], [3.649, 5.117, 13.327], [10.216, 5.775, 9.336], [4.222, 6.594, 6.552], [0.34, 4.33, 11.541], [7.848, 3.796, 10.694], [10.227, 4.294, 7.208], [6.672, 10.283, 8.586], [4.564, 9.152, 11.245], [8.614, 4.272, 12.988], [5.058, 1.201, 6.206], [0.177, 4.096, 16.891], [3.952, 9.093, 5.808], [10.062, 10.359, 9.707], [4.401, 7.62, 5.271], [2.312, 8.982, 5.849], [0.42, 6.954, 6.986], [1.999, 6.061, 10.558], [8.428, 6.353, 7.484], [4.25, 3.14, 9.632], [5.656, 6.439, 7.295], [0.86, 8.334, 11.017], [4.059, 3.789, 8.147], [3.392, 1.356, 11.781], [3.366, 1.891, 10.226], [7.166, 3.239, 9.352], [4.502, 2.638, 5.755], [7.608, 0.792, 7.687], [0.862, 3.185, 7.683], [8.03, 2.126, 8.558], [7.298, 7.65, 10.906], [0.816, 0.461, 14.612], [0.884, 4.964, 10.157], [9.959, 5.845, 7.725], [2.048, 3.235, 6.583], [8.679, 8.479, 10.949], [10.395, 0.1, 8.12], [6.877, 7.142, 9.44], [1.39, 3.783, 9.11], [3.802, 5.15, 5.951], [4.337, 9.574, 9.717], [4.373, 0.058, 12.041], [8.996, 0.065, 7.258], [0.221, 4.195, 14.315], [4.405, 4.148, 12.358], [0.916, 9.347, 7.859], [10.144, 3.739, 12.886], [5.764, 2.532, 9.702], [6.08, 8.582, 11.491], [6.688, 1.162, 6.371], [4.024, 2.566, 12.669], [2.917, 7.122, 7.467], [7.457, 6.312, 11.81], [3.558, 10.542, 20.66], [1.266, 8.577, 20.506], [4.42, 8.173, 18.192], [6.944, 0.674, 24.884], [7.649, 6.195, 17.182], [9.501, 6.403, 18.067], [8.874, 6.451, 23.244], [7.816, 8.065, 16.428], [2.735, 10.052, 18.309], [10.138, 4.41, 22.502], [6.57, 9.838, 18.501], [10.134, 1.28, 18.765], [0.358, 4.964, 18.699], [9.85, 5.68, 20.263], [2.873, 1.447, 19.274], [5.735, 6.945, 20.318], [0.457, 2.866, 21.565], [5.471, 6.251, 23.753], [9.246, 7.918, 21.029], [5.73, 2.821, 21.941], [3.989, 4.146, 17.94], [3.784, 9.842, 23.712], [7.193, 10.652, 20.231], [10.512, 6.352, 22.005], [7.81, 8.029, 22.538], [3.939, 2.67, 20.669], [3.452, 10.281, 15.815], [7.35, 6.729, 19.2], [6.856, 5.252, 24.727], [8.701, 5.421, 15.602], [0.576, 7.952, 23.008], [5.704, 10.293, 23.693], [3.038, 8.616, 19.831], [6.641, 8.8, 20.954], [7.618, 3.117, 22.794], [4.053, 8.033, 21.508], [6.505, 6.436, 22.023], [10.0, 10.26, 17.226], [2.196, 2.914, 22.628], [9.982, 3.087, 19.546], [2.948, 0.986, 22.456], [6.269, 8.321, 23.864], [8.743, 2.794, 15.694], [7.924, 9.936, 17.065], [3.745, 6.318, 19.764], [6.589, 0.706, 22.076], [4.83, 4.538, 22.73], [1.422, 1.574, 17.766], [3.717, 6.982, 24.256], [3.275, 4.756, 21.232], [5.659, 6.144, 16.768], [3.867, 6.077, 17.62], [8.752, 9.708, 23.155], [10.096, 1.242, 22.599], [1.787, 6.289, 17.916], [9.108, 2.838, 24.833], [2.832, 6.255, 15.639], [2.044, 6.077, 22.221], [4.664, 1.728, 23.28], [1.484, 10.187, 16.474], [4.62, 1.493, 18.099], [8.386, 1.367, 23.714], [1.219, 8.32, 16.159], [10.433, 9.67, 21.83], [8.51, 4.494, 23.929], [9.174, 10.575, 20.177], [1.164, 1.18, 20.424], [5.56, 4.668, 20.254], [2.667, 8.11, 23.011], [1.662, 10.041, 22.76], [4.732, 10.128, 17.305], [5.654, 3.348, 18.766], [1.695, 6.955, 16.512], [7.07, 1.425, 13.638], [8.964, 6.795, 19.586], [2.686, 6.07, 14.109], [7.186, 3.926, 17.62], [1.706, 4.13, 20.151], [5.339, 7.889, 14.561], [1.762, 6.883, 13.136], [9.672, 7.71, 14.234], [6.358, 10.449, 15.968], [6.52, 2.093, 20.103], [8.213, 1.448, 17.927], [2.847, 2.965, 15.575], [8.032, 2.731, 17.09]]}, "run_times": ["melt and quench of 2 cells with the learned potential PET-MAD, 64 runs (158 atoms): 2,095 to 4,221 s each on 4 vCPUs (AMD EPYC, Intel Xeon).", "r²SCAN relaxation, 125 runs (158 atoms): 93 to 1,151 s each on 16 vCPUs (AMD EPYC, Intel Xeon).", "HSE06 single point, 4 runs (158 atoms): 336 to 896 s each on 16 vCPUs (AMD EPYC, Intel Xeon)."]}